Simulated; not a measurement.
{"formula": "Ba2Cu2SeSF2", "space_group": "P4mm", "property": "effective masses", "method": {"name": "r²SCAN without spin–orbit coupling or phonons, as the bare bands' conductivity masses, averaged over each edge's carriers at 300 K", "program": "The DFT code and BoltzTraP2 26.3.1", "known_error": "In our tests against HSE06 with spin–orbit coupling, r²SCAN's mean masses were 8% off for the electrons of 12 semiconductors and 13% off for the holes of nine, which were mostly too light."}, "notes": ["A carrier's mass is the harmonic mean over directions.", "The distance to the next band is the least at one k-point, among the states within 0.1 eV of the edge.", "Spin–orbit coupling splits a degenerate valence top, and can make the holes' density-of-states mass lighter.", "Values are capped at 50 mₑ. A heavier mass is only rough, and the interpolation's noise can make it far too light.", "The remaining notes are on the crystal's structure and ground state.", "r²SCAN puts Cu's and Ag's filled d levels too high, so such a compound's gap is typically 0.6 to 1.1 eV too narrow, and can close."], "values": {"electron_mass_mₑ": 0.47, "electron_masses_by_direction_mₑ": {"in the ab plane": 0.35, "along c": 1.5}, "electron_density_of_states_mass_mₑ": 0.57, "effective_density_of_conduction_states_at_300_K_per_cm3": 1.1e+19, "conduction_bottom_at": "Γ", "distance_to_the_next_conduction_band_eV": 0.33, "hole_mass_mₑ": 1.1, "hole_masses_by_direction_mₑ": {"in the ab plane": 0.77, "along c": "over 50"}, "hole_density_of_states_mass_mₑ": 4.0, "effective_density_of_valence_states_at_300_K_per_cm3": 2e+20, "valence_top_at": "Γ", "distance_to_the_next_valence_band_eV": 0.0}, "structure": {"cell": {"a": 4.154, "c": 9.145}, "sites": [["Ba", "1a", 0, 0, 0], ["Ba", "1b", 0.5, 0.5, 0.3496], ["Cu", "2c", 0.5, 0, 0.6883], ["Se", "1a", 0, 0, 0.5295], ["S", "1b", 0.5, 0.5, 0.8239], ["F", "2c", 0.5, 0, 0.1744]], "relaxed_in": "r²SCAN", "starting_structure": "a calculated one from the Open Quantum Materials Database"}, "ground_state": {"method": "r²SCAN", "program": "dft", "energy_above_hull_meV_per_atom": 3, "magnetic_order": "none"}, "notes_on_the_results": {"notes": ["Holes, whose edge lies at Γ: 0.77 mₑ in the ab plane and 180 along c, with a harmonic mean of 1.15. Their density-of-states mass, with all bands and valleys, is 3.99 mₑ. Two bands meet at the edge."]}, "run_times": {"this_property": ["r²SCAN single point with band energies, 4 runs (8 atoms, 64 k-points): from 8 s (bands at 1 k-point) to 18 s (bands at 171 k-points) on 4 vCPUs (AMD EPYC), summing to 56 s.", "r²SCAN single point with band energies, 3 runs (8 atoms, 64 k-points): from 10 s (bands at 208 k-points) to 14 s (bands at 320 k-points) on 16 vCPUs (AMD EPYC), summing to 37 s.", "BoltzTraP2, band interpolation and Boltzmann transport (8 atoms, 5 bands, 471 irreducible k-points): 15 s on 4 vCPUs (AMD EPYC).", "Together these used 15 vCPU-minutes."]}}